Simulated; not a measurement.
{"property": "capture of carriers at a defect's level", "host": "Hf₀.₅Zr₀.₅O₂ in hafnia's polar orthorhombic form, with Hf and Zr in alternate (001) planes", "formula": "HfZrO4", "space_group": "Pc", "defect": "Ta on a site of Hf next to a vacancy of Hf", "symbol": "Ta_Hf–v_Hf", "level": "(-1/-2)", "method": "Every value is calculated by DFT, and not measured, in our plane-wave PAW DFT code. Each is under its method's name: the screened hybrid HSE06; DD-r²SCAN, which is r²SCAN with a share of 1/ε∞ = 0.205 of unscreened exact exchange; the middle-range hybrid HISS; or plain r²SCAN, whose gap is too narrow. The cell has 144 sites, on r²SCAN's lattice, with one mean-value k-point and smooth cutoffs centred on 510 eV (HSE06 and HISS) and 540 eV (DD-r²SCAN and r²SCAN). Each charge's start came from a search of many sites, shapes and spins in r²SCAN and HSE06, on an earlier build. HSE06 relaxed those starts. To find two states that a downhill path joins, one charge's structure is then given the other charge and relaxed. Each method relaxed both states at those spins, and followed each along the line through the minima, with closed shells kept unpolarised. Lower electronic states were searched for at both minima's structures, and not at the other points. The points take a looser SCF tolerance than the default, which moved a test's energy by under 0.2 meV. Where the carrier leaves its orbital on the defect, the difference of the two curves is extended as a straight line. Levels have Kumagai and Oba's correction (Phys. Rev. B 89, 195205), and count from that method's own band edges. The ions beyond the cell are added, as a second vibration that a point charge displaces, to the relaxation energies, Huang–Rhys factors, light, barriers and cross-sections. Cross-sections follow Alkauskas, Yan and Van de Walle (Phys. Rev. B 90, 075202), on each method's anharmonic curves. All take HSE06's electron–phonon coupling with the bands within 26 meV of the edge, uncorrected for the cell's charge, and a point charge's Sommerfeld factor at HSE06's harmonic mean mass. That analysis is by our own code. There is no spin–orbit coupling, dispersion term, vibrational entropy or narrowing of the gap by vibrations.", "lab_check": {"result": "This kind missed most of the marks that were set before it was compared with measurements. Only its levels passed. The figures are HSE06's, mostly for Si, Ge and GaN, and no gate oxide or silicon nitride was checked.", "levels": "Passed in HSE06 and DD-r²SCAN, and missed in the other two. 55 of 57 were found, and missed by 0.13 eV on average (10% of the gap), and by up to 0.67. DD-r²SCAN's missed by 0.13, HISS's by 0.18 and r²SCAN's by 0.28. Differences within a host missed by 0.14 eV, which is 90% of their mean size, though those over 0.2 eV had the right sign in 93% of pairs. The only three in oxides (Ga₂O₃ and ZnO) were all about 0.4 eV too shallow (34 to 71% of their depth). HSE06's gaps of GaN and AlN are 8% too narrow, and the other hybrids' 5 to 16% too wide. Oxides' gaps may be further off.", "relaxation_energies": "Missed. 20 were too large by 0.17 eV on average (53% of the measured mean), as an offset and not a factor, and the other hybrids' were larger still. In GaN about 0.07 eV of that comes from how the measured ones are defined. Changes within a host were good to 28%, and those over 0.1 eV had the right sign in 96% of pairs. Ten phonon energies were 37% too low, largely as they leave out the ions beyond the cell.", "light": "Missed. All 16 energies were too low, by 0.45 eV on average (17%; DD-r²SCAN's missed by 12% and HISS's by 11%) and by up to 1.3 in ZnO, though changes over 0.2 eV within a host all had the right sign. Ten widths in GaN were within 11% on average, but their order was unreliable.", "cross_sections": "Missed badly. 30 of 44 got a value. The 16 that release under three times their relaxation energy were off by a median factor of 10, and by up to 10⁵. The other 14 were off by a median factor of about 6,000, and by up to 10¹⁰ or more, nearly all too low, as were all 7 at attractive centres.", "barriers": "Missed. The cross-sections' own had a value for only 11, which missed by 0.02 eV on average, or as much as their size. Of the 16 classical barriers on the curves, 8 were under 0.1 eV, and the rest were 0.12 to 2.3 eV. So a high barrier or a small cross-section here doesn't show that the real capture is slow."}, "known_error": "A random sample, of 69 levels of 25 defects, was repeated in HSE06 in a cell about twice as large, at one k-point. In gaps over 2 eV the levels moved by 0.3% of the gap on average, the relaxation energies by 1.5% of their mean and the barriers by 5% of theirs. In narrower gaps those were 1.3%, 7% and 27%, the last mostly in a few cases. Cross-sections typically moved under twofold, but at worst by over 10⁵ (in Ge). By the later, fuller set of those repeats, about one in nine distances between the minima, and one in seven Huang–Rhys factors, moved by 10% or more. Searching 26 crossings in all coordinates changed their barriers by about 20% of their mean, and lowered 5 by over 0.1 eV. In a small cell, VASP's HSE06 repeated 172 sums of the two relaxation energies to 0.3% of their mean in the wider gaps, and to 0.5% in the narrower. In one more it ended in another electronic state, and was 55% higher. A barrier that rests on an extended curve is rough. Searching 61 defects again, with three times the random moves, found a lower state at 7 of their 183 stable charges (4%).", "definitions": "Q is the mass-weighted distance along the straight line from the higher charge's minimum (x = 0) to the lower's (x = 1). A charge's relaxation energy is its energy at the other's structure above its own minimum. Its phonon energy is from the cell's curvature along Q about that minimum, and its Huang–Rhys factor counts the phonons in its relaxation. A barrier on the curves is the least classical energy at which the two states meet, with the carrier at its band's edge. Tunnelling or a crossing off the line can make a real activation energy far lower, and a repulsive centre's field adds to it. Marcus's is (released − λ)²/4λ, for the mean relaxation energy λ, where the two are within twofold. A capture is inverted if it releases more than the final charge's relaxation energy. Light's energies are vertical ones, between the level and that band's edge. They're given where they lie in the gap and both charges keep the carrier on the defect, and don't show that it glows. A width is at half height, for a Gaussian. It takes one vibration along the line for all those in the cell, and so is narrower than they would give wherever soft and stiff ones both take part. A cross-section is for direct capture by many phonons alone, into one final structure, and is the coefficient over √(3kT/m), with the density-of-states mass. It leaves out capture through excited or hydrogen-like states, other vibrations, Auger capture and light, so a real one can be far larger. The carrier is taken to be in its band, though many oxides trap holes by themselves. A host's atom between the sites, with an empty site beside it, has sometimes just swung aside by about 1 Å, with its bonds whole. A small v is a vacancy.", "notes_with_values_in_HSE06_unless_they_name_another_method": ["In this host HSE06 traps a hole with no defect, about 0.35 eV from its band's edge. So a defect binds one only by as much as its level is deeper than that.", "Some of these results are doubtful; see the notes after them."], "band_gap_eV": {"HSE06": 5.62, "DD-r²SCAN": 6.33, "HISS": 6.49, "r²SCAN": 4.47}, "level_above_valence_band_eV": {"HSE06": 1.5, "DD-r²SCAN": 1.59, "HISS": 1.98, "r²SCAN": 0.46}, "distance_between_the_minima_u½Å": {"HSE06": 7.79, "DD-r²SCAN": 7.72, "HISS": 8.05, "r²SCAN": 4.8}, "longest_move_of_an_atom_Å": {"HSE06": 0.86, "DD-r²SCAN": 0.85, "HISS": 0.96, "r²SCAN": 0.44}, "part_of_each_relaxation_energy_from_ions_beyond_the_cell_eV": 0.29, "states": [{"charge": -1, "net_spin_μB": 0, "structure_in_HSE06": "One O lies between the sites, with 1 O at 1.45 Å, 1 Hf at 2.10 Å and 1 Zr at 2.12 Å. One Ta lies on a 7-fold site of Hf, with 7 O at 1.82 to 2.28 Å. A 3-fold site of O is empty, 1.08 Å from the O and 3.71 Å from the Ta. A 7-fold site of Hf is empty, 3.11 Å from the O and 3.74 Å from the Ta. The two empty sites are 2.04 Å apart. Those two atoms are 4.06 Å apart. Of the host's other atoms, these have drawn together: Hf–O from 3.28 to 2.36 Å.", "relaxation_energy_eV": {"HSE06": 2.4, "DD-r²SCAN": 2.46, "HISS": 3.19, "r²SCAN": 1.19}, "phonon_energy_meV": {"HSE06": 34, "DD-r²SCAN": 36, "HISS": 38, "r²SCAN": 48}, "Huang_Rhys_factor": {"HSE06": 65.0, "DD-r²SCAN": 65.0, "HISS": 81.0, "r²SCAN": 22.0}}, {"charge": -2, "net_spin_μB": 1, "structure_in_HSE06": "One Ta lies on a 7-fold site of Hf, with 7 O at 1.82 to 2.28 Å. A 7-fold site of Hf is empty, 3.75 Å from the Ta.", "relaxation_is_a_rough_one_from_an_extended_curve_in": "HSE06 and r²SCAN", "relaxation_energy_eV": {"HSE06": 4.6, "DD-r²SCAN": 4.63, "HISS": 4.68, "r²SCAN": 3.78}, "phonon_energy_meV": {"HSE06": 23, "DD-r²SCAN": 24, "HISS": 25, "r²SCAN": 28}, "Huang_Rhys_factor": {"HSE06": 190.0, "DD-r²SCAN": 190.0, "HISS": 180.0, "r²SCAN": 130.0}}], "electron_capture": {"reaction": "Ta_Hf–v_Hf(-1) + e⁻ → Ta_Hf–v_Hf(-2)", "centre": "repulsive", "energy_released_eV": {"HSE06": 4.12, "DD-r²SCAN": 4.74, "HISS": 4.51, "r²SCAN": 4.01}, "barrier_rests_on_an_extended_curve_in": "HSE06, DD-r²SCAN, HISS and r²SCAN", "barrier_on_the_curves_eV": {"HSE06": 0.02, "DD-r²SCAN": 0.0, "HISS": 0.03, "r²SCAN": "0.0 to 0.7, by where the extension begins"}, "Marcus's_barrier_eV": {"HSE06": 0.03, "DD-r²SCAN": 0.1, "HISS": 0.02}, "emitted_light_eV": {"DD-r²SCAN": 0.11}, "no_cross_section": "No usable electron–phonon coupling was obtained."}, "hole_capture": {"reaction": "Ta_Hf–v_Hf(-2) + h⁺ → Ta_Hf–v_Hf(-1)", "centre": "attractive", "energy_released_eV": {"HSE06": 1.5, "DD-r²SCAN": 1.59, "HISS": 1.98, "r²SCAN": 0.46}, "barrier_rests_on_an_extended_curve_in": "HSE06 and DD-r²SCAN", "Marcus's_barrier_eV": {"HSE06": 0.29, "DD-r²SCAN": 0.27, "HISS": 0.24}, "absorbed_light_that_frees_the_carrier_eV": {"DD-r²SCAN": 6.22}, "no_cross_section": "No usable electron–phonon coupling was obtained."}, "agreement_between_methods": {"the_level_lies": {"in the gap's lower half": "HSE06, DD-r²SCAN, HISS and r²SCAN"}, "the_lower_barrier_on_the_curves_is": {"the electron's": "HSE06, DD-r²SCAN and HISS"}, "the_electron's_capture_is": {"not inverted": "HSE06 and HISS", "inverted": "DD-r²SCAN and r²SCAN"}, "the_hole's_capture_is": {"not inverted": "HSE06, DD-r²SCAN, HISS and r²SCAN"}, "range_of_λ_among_the_hybrids_as_percent_of_its_mean": 12}, "atoms_in_HSE06": {"orbital_that_takes_the_carrier": "By Löwdin's projections at x = 0.5 and one k-point, which can make like atoms differ, it has 48% on O1 (mostly p) and 38% on O2 (mostly p), and 3% on the half of the atoms that is furthest from the defect.", "bonds_and_near_distances_that_change_most_Å_from_-1_to_-2": ["O12–O1 5.394 → 4.556", "Hf1–O14 2.355 → 3.148", "O11–O1 4.903 → 4.120", "O2–O1 1.448 → 2.229", "O10–O1 4.319 → 3.677", "Hf1–O2 2.719 → 2.166", "Hf2–O1 2.911 → 3.241", "O13–Hf1 2.389 → 2.257", "Zr2–O2 2.287 → 2.167"], "columns": "atom | place at x = 0, in Å from the defect's middle | move to x = 1, in Å | moments at x = 0 and 1, in μB | Bader charges likewise", "nearest_atoms": ["O1 | -1.44 0.90 -0.48 | 0.47 -0.68 0.23 | 0.00 0.78 | -0.70 -0.82", "Ta1 | 2.52 0.91 0.38 | 0.00 0.01 0.02 | 0.00 0.00 | 3.06 3.05", "O2 | -1.56 2.31 -0.82 | -0.13 -0.05 -0.01 | 0.00 0.15 | -0.77 -1.32", "O3 | 1.73 -0.52 -0.42 | 0.04 0.00 0.00 | 0.00 0.01 | -1.22 -1.20", "O4 | 3.01 -0.04 2.09 | -0.01 0.00 0.01 | 0.00 0.00 | -1.35 -1.35", "O5 | 3.50 2.24 -0.83 | -0.01 0.00 0.01 | 0.00 0.00 | -1.36 -1.36", "O6 | 4.29 0.01 -0.24 | 0.02 0.01 0.01 | 0.00 0.00 | -1.36 -1.36", "O7 | 1.20 1.90 1.63 | -0.01 -0.01 -0.01 | 0.00 0.00 | -1.38 -1.37", "Hf1 | -3.10 0.74 0.78 | 0.29 0.21 -0.30 | 0.00 0.01 | 2.75 2.77", "Zr1 | -0.34 0.97 -2.30 | -0.05 -0.02 0.11 | 0.00 0.01 | 2.72 2.72", "O8 | 0.95 1.94 -0.86 | -0.01 0.03 0.00 | 0.00 0.00 | -1.37 -1.37", "O9 | 3.79 2.32 1.66 | 0.00 -0.01 0.01 | 0.00 0.00 | -1.38 -1.39", "O10 | -1.65 -2.79 1.74 | 0.00 0.00 0.00 | 0.00 0.00 | -1.30 -1.30", "O11 | 1.14 -3.24 -0.95 | -0.01 -0.01 0.00 | 0.00 0.00 | -1.34 -1.34", "O12 | 1.21 -3.21 1.78 | 0.00 -0.01 0.00 | 0.00 0.00 | -1.32 -1.32", "O13 | -1.56 2.31 1.70 | 0.05 0.03 -0.01 | 0.00 0.00 | -1.40 -1.40", "Hf2 | -0.07 3.29 0.47 | -0.04 -0.01 -0.05 | 0.00 0.00 | 2.77 2.77", "Zr2 | -3.14 3.34 -2.12 | 0.06 -0.02 0.01 | 0.00 0.01 | 2.73 2.73", "O14 | -4.66 -0.55 1.99 | -0.18 -0.19 0.21 | 0.00 0.00 | -1.41 -1.38"]}, "curves_in_HSE06": {"columns": "x | Q in u½Å | the cell's energy in eV above its own minimum, of Ta_Hf–v_Hf(-1) | of Ta_Hf–v_Hf(-2). Brackets mark a point that the curve leaves out, as one charge's electrons are changing their state there or before it, and a dash one that wasn't obtained.", "points": ["-0.44 | -3.44 | 2.635 | –", "-0.34 | -2.67 | 1.435 | –", "-0.24 | -1.87 | 0.635 | –", "-0.14 | -1.13 | 0.206 | (4.326)", "0.00 | 0.00 | 0.000 | (4.064)", "0.12 | 0.97 | 0.112 | 3.233", "0.25 | 1.95 | 0.387 | 2.285", "0.38 | 2.92 | 0.746 | 1.514", "0.50 | 3.89 | 1.128 | 0.935", "0.62 | 4.87 | 1.482 | 0.517", "0.75 | 5.84 | (1.765) | 0.230", "0.88 | 6.81 | (1.960) | 0.059", "1.00 | 7.79 | (2.112) | 0.000", "1.19 | 9.30 | (2.367) | 0.154", "1.38 | 10.76 | (2.818) | 0.619", "1.56 | 12.13 | – | 1.478", "1.71 | 13.29 | – | 2.641"]}, "host_crystal": {"primitive_cell_Å": ["0.0000 5.0511 0.0000", "-0.0077 0.0000 5.0781", "5.2654 0.0000 -0.0080"], "supercell_matrix": [[-2, 1, -1], [1, -2, -1], [-1, -2, 1]], "nearest_image_Å": 12.5, "means_over_directions_in_r²SCAN": {"optical_permittivity": 4.88, "static_permittivity": 23.6, "mean_longitudinal_optical_phonon_meV": 83}, "masses_of_one_band_and_valley_in_HSE06": {"electron": {"density_of_states": 1.8, "harmonic_mean": 1.8}, "hole": {"density_of_states": 2.5, "harmonic_mean": 1.7}}}, "notes_on_the_results": {"notes_with_values_in_HSE06_unless_they_name_another_method": ["This Ta_Hf–v_Hf(-1) lies 0.47 eV above the lowest that was found at that charge, and so is metastable. The level between the two charges' lowest states is at 1.96 eV from the valence band's edge.", "At the other charge's structure Ta_Hf–v_Hf(-1) has a lower electronic state than the one whose values are given: by 1.00 eV in HSE06 (net spin 0 μB), 1.25 eV in DD-r²SCAN (net spin 2 μB), 1.54 eV in HISS (net spin 2 μB) and 0.61 eV in r²SCAN (net spin 2 μB).", "Ta_Hf–v_Hf(-2) is never the lowest charge (a negative U), by at least 0.20 eV: -1 and -3 are equal at 1.76 eV from the valence band's edge.", "In HSE06 the relaxation energy of Ta_Hf–v_Hf(-1) is from a calculated point that the curves leave out, where the carrier has partly spread. The extended curve passes above it, at 3.27 eV, since the spreading lowers that point and the extension can overshoot, so the hole's barrier is rough.", "In HSE06, DD-r²SCAN and HISS an atom moves by over 0.6 Å, so one straight vibration describes the change only roughly.", "In DD-r²SCAN and HISS the carrier changes its orbital on the defect between the minima. The curves keep to one orbital, so barriers beyond that change are less sure.", "In r²SCAN an atom ended over 0.25 Å from its start, so the values are for another structure than HSE06's."]}, "run_times": ["HSE06 relaxation and search for lower electronic states in our DFT code, 4 runs (143 atoms): 30 to 43 s each on one H100.", "HSE06 in our DFT code: both charges' relaxations, the points of both curves, and the searches for lower electronic states (143 atoms): 313 s on one H100.", "HSE06 relaxation of the perfect supercell, and band edges in the primitive cell, in our DFT code (144 atoms): 24 s on one H200.", "HSE06 electron–phonon couplings with the band edges in our DFT code (143 atoms): 65 s on one H100.", "DD-r²SCAN in our DFT code: both charges' relaxations, the points of both curves, and the searches for lower electronic states (143 atoms): 362 s on one H100.", "DD-r²SCAN relaxation of the perfect supercell, and band edges in the primitive cell, in our DFT code (144 atoms): 24 s on one H200.", "HISS in our DFT code: both charges' relaxations, the points of both curves, and the searches for lower electronic states (143 atoms): 495 s on one H100.", "HISS relaxation of the perfect supercell, and band edges in the primitive cell, in our DFT code (144 atoms): 34 s on one H200.", "r²SCAN in our DFT code: both charges' relaxations, the points of both curves, and the searches for lower electronic states (143 atoms): 1,065 s on 32 vCPUs (Intel Xeon 6975P-C).", "r²SCAN relaxation of the perfect supercell, and band edges in the primitive cell, in our DFT code (144 atoms): 17 s on 32 vCPUs (AMD EPYC)."]}